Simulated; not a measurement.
{"formula": "Ga3AlO6", "space_group": "P-1", "property": "quasiparticle band gap", "method": {"name": "G₀W₀ from r²SCAN, without phonons or spin–orbit coupling, but for the values that name the coupling", "program": "dft", "known_error": "In our tests on 25 oxides such as SnO₂, CaO and LaAlO₃, G₀W₀ from r²SCAN missed 12 measured band gaps by 0.4 eV on average, either way, and lay 0.3 above 13 edges of absorption."}, "notes": ["For the gap with spin–orbit coupling, each band edge is moved as the coupling moves it in r²SCAN.", "Excitons absorb light below this gap: by some tens of meV in a covalent semiconductor, by up to several tenths of an eV in an oxide, and by 1 to 4 eV where molecular ions or separate groups, such as NO₂⁻ or VO₄³⁻, hold them.", "The DFT code gives the quasiparticle levels, and our own scripts extrapolate them in plane waves and k-points and interpolate them onto a denser mesh of k-points.", "Coordinates of k are in the reciprocal axes of the conventional cell."], "caution": "Some of these results are doubtful; see the notes after them.", "structure": {"cell": {"a": 6.001, "b": 6.244, "c": 6.498, "alpha": 71.31, "beta": 62.51, "gamma": 76.06}, "sites": [["Ga", "2i", 0.0764, 0.3186, 0.1892], ["Ga", "2i", 0.1054, 0.1787, 0.7049], ["Ga", "2i", 0.401, 0.8149, 0.2957], ["Al", "2i", 0.4206, 0.6808, 0.8207], ["O", "2i", 0.0618, 0.6551, 0.0613], ["O", "2i", 0.1294, 0.9929, 0.248], ["O", "2i", 0.2335, 0.3286, 0.3884], ["O", "2i", 0.2851, 0.6709, 0.6145], ["O", "2i", 0.3706, 0.998, 0.7633], ["O", "2i", 0.4497, 0.352, 0.9365]], "relaxed_in": "r²SCAN", "starting_structure": "an ordered model of a disordered alloy, made by putting other elements into a structure from the Materials Project or the Crystallography Open Database and relaxing it with the learned potential PET-OMat"}, "values": {"band_gap_eV": 5.54, "gap_type": "indirect, but nearly direct", "valence_top_at": "zone-boundary point k = (0, 0.5, 0.5)", "conduction_bottom_at": "Γ", "least_direct_gap_eV": 5.57, "least_direct_gap_at": "Γ", "numerical_error_eV": 0.08, "quasiparticle_weight_at_valence_top": 0.79, "quasiparticle_weight_at_conduction_bottom": 0.85, "gap_between_the_same_states_in_r²SCAN_eV": 3.48, "gap_between_the_same_states_with_bare_exchange_eV": 13.4, "band_gap_with_spin_orbit_eV": 5.54, "least_direct_gap_with_spin_orbit_eV": 5.57}, "measured": ["Measured on Al0.5Ga1.5O3 (alloy, monoclinic beta, C2/m): band gap 5.15 eV (film, XPS energy loss onset)."], "ground_state": {"method": "r²SCAN", "program": "dft", "energy_above_hull_meV_per_atom": 3, "band_gap_eV": 3.48, "magnetic_order": "none"}, "notes_on_the_results": {"notes": ["Other k-points, in another valley or along a flat band, lie so near an edge in energy that whether the gap is direct is too close to tell. Taken at face value, the valence band is about as high at a point near k = (0.29, 0.57, 0.57) as at the zone-boundary point k = (0, 0.5, 0.5).", "On 32 k-points, with the screening and the empty bands cut off at 100 eV, G₀W₀'s gap is an unconverged 5.13 eV. Extrapolating the mesh, from 12 and 32 points, changes that by −0.01 eV. Extrapolating the basis, by runs with harder PAW files and cutoffs of up to 260 eV on a coarser mesh, and by a remainder that is fitted to higher cutoffs in small cells, changes it by +0.42 eV. The numerical error is about ±0.08 eV, mostly from the basis.", "Spin–orbit coupling changes r²SCAN's gap by under 0.02 eV."]}, "run_times": {"this_property": ["G₀W₀@r²SCAN quasiparticle energies with their ground state, 4 runs (20 atoms): from 12 s (4 k-points, 540 bands, 100 eV screening cutoff) to 49 s (4 k-points, 1,089 bands, 165 eV screening cutoff) on 4 vCPUs, summing to 2.0 min.", "G₀W₀@r²SCAN quasiparticle energies with their ground state, 2 runs (20 atoms): 23 s (32 k-points, 540 bands, 100 eV screening cutoff) and 52 s (4 k-points, 2,046 bands, 260 eV screening cutoff) on 16 vCPUs (AMD EPYC).", "r²SCAN single point with band energies, 2 runs (20 atoms, 48 k-points): 10 s (bands at 2 k-points) and 22 s (bands at 17 k-points) on 4 vCPUs (AMD EPYC).", "r²SCAN+SOC single point with band energies (20 atoms, 48 k-points, with a search for the band edges over many further k-points): 18 s on 16 vCPUs (AMD EPYC).", "Together these used 35 vCPU-minutes."]}}